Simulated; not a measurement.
{"formula": "Pd2CuGe4", "space_group": "R-3m", "property": "optical response and colour of a metal", "method": {"name": "r²SCAN", "program": "dft", "known_error": "In our tests on 21 metals, its reflectance near 633 nm missed the measured one by 4 percentage points in the median, but by 19 to 28 in copper, TiN and AuAl₂, and in an earlier test by 38 in VN."}, "notes": ["The spectrum is that of independent particles, without local fields or spin–orbit coupling. The free electrons' damping isn't calculated, but taken as 0.1 eV. The transitions between bands are smeared by 0.1 eV, and their lifetimes, which would smooth peaks and dips, are left out.", "A reflectance is a flat surface's at normal incidence, and the colour is that of its mirror reflection in daylight. They and ε are means over polarisations. The film is free-standing and has that mean ε, and the sunlight is AM1.5G. The sphere is far smaller than the wavelength, and a value for a range is a mean over photon energy.", "The lowest plasmon is taken as the first energy at which ε₁ rises through zero with an ε₂ under 2, or under 5 if that zero is sharp. The strongest peak of energy loss can lie far higher. Over 8 eV ε₁ often grazes zero, so the plasmon can be many eV wide, and another zero could have counted. Its energy hasn't been tested against measurement."], "structure": {"cell": {"a": 3.934, "c": 26.588}, "sites": [["Pd", "6c", 0, 0, 0.0969], ["Cu", "3a", 0, 0, 0], ["Ge", "6c", 0, 0, 0.1961], ["Ge", "6c", 0, 0, 0.3773]], "relaxed_in": "r²SCAN", "starting_structure": "a calculated one from the Alexandria database"}, "values": {"unscreened_plasma_energy_of_free_electrons_eV": 6.39, "least_unscreened_plasma_energy_over_polarisations_eV": 5.5, "polarisation_of_plasmon_and_onset": "across c", "lowest_plasmon_eV": 16.55, "interband_onset_eV": null, "reflectance_percent": {"450 nm": 65, "550 nm": 67, "633 nm": 65, "650 nm": 66}, "permittivity_at_633_nm": {"ε1": -10, "ε2": 22}, "interband_ε2": {"0.5 eV": 86, "0.75 eV": 58, "1 eV": 51, "1.25 eV": 35, "1.5 eV": 24, "2 eV": 21, "3 eV": 10, "5 eV": 6.6}, "plasmonic_quality_−ε1/ε2_at_633_nm": 0.49, "colour_CIELAB": {"L*": 85, "a*": -2, "b*": 1, "C*": 2}, "sunlight_absorbed_by_an_opaque_piece_percent": 27, "daylight_through_a_10_nm_film_percent": 20, "width_of_hyperbolic_range_eV": 0.0, "absorption_of_a_small_sphere_in_water_um2_per_um3": {"400 to 700 nm": 14, "700 to 1350 nm": 3.4}, "mean_interband_ε2_from_800_to_2500_nm": 48}, "ground_state": {"method": "r²SCAN", "program": "dft", "energy_above_hull_meV_per_atom": 141, "magnetic_order": "none"}, "notes_on_the_results": {"notes": ["The free electrons' plasma energy is 6.39 eV (6.8 across c and 5.5 along c). The plasmon is given for light polarised across c, where the crystal conducts best. With the transitions between bands, the lowest plasmon lies at 16.55 eV, where that polarisation's ε₁ rises through zero and ε₂, with the free electrons' part, is 0.73.", "For light polarised across c, the ε₂ of the transitions between bands is already over 1 at 0.3 eV, the lowest energy that is looked at, so no onset is given. A clear window, in which it stays under 1 just above the plasmon, is looked for only where the plasmon lies under 5 eV.", "At 633 nm, depending on the polarisation, it reflects 68% across c and 59% along c, a contrast of 9 points.", "The absorption of a small sphere of it in water has no strong, clear peak between 0.5 and 5 eV, but rises to 78 μm² per μm³ by 5 eV. The sphere's plasmon needs ε₁ near −3.5 and a small ε₂."]}, "run_times": {"this_property": ["r²SCAN single point with independent-particle optics (7 atoms, 578 k-points, 289-point k-mesh for the optics, 103 bands, k·p interpolation between the k-points): 1.7 min on 4 vCPUs (Intel Xeon)."]}}